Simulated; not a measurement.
{"formula": "MgAl2O4", "space_group": "Cm", "property": "refractive index and optical absorption", "method": {"name": "r²SCAN by independent particles, moved to HSE06's gap, without excitons, local fields, phonons or spin–orbit coupling", "program": "dft", "known_error": "In our tests on 54 crystals with direct gaps over 1.2 eV, it missed the refractive index measured below the gap by 3% on average, while Abbe numbers were about a quarter too high, and absorption near the edge was often only half the measured."}, "notes": ["The onsets share the error of HSE06's gap. In our tests on 19 crystals other than halides to which it gave over 6 eV, HSE06 missed the measured gap, mostly an edge of absorption, by 0.65 eV on average, and was usually too narrow.", "The remaining notes are on the crystal's structure and ground state.", "The gap in r²SCAN is typically 20 to 30% too narrow, by our tests."], "structure": {"cell": {"a": 9.89, "b": 5.697, "c": 19, "beta": 100.12}, "sites": [["Mg", "2a", 0, 0, 0], ["Mg", "2a", 0.0294, 0, 0.5908], ["Mg", "2a", 0.2172, 0, 0.1574], ["Mg", "2a", 0.2772, 0, 0.3383], ["Mg", "2a", 0.3737, 0, 0.6228], ["Mg", "2a", 0.4706, 0, 0.9031], ["Mg", "2a", 0.6214, 0, 0.3713], ["Mg", "2a", 0.7809, 0, 0.8475], ["Al", "2a", 0.1256, 0, 0.8758], ["Al", "2a", 0.2474, 0, 0.7497], ["Al", "2a", 0.4938, 0, 0.499], ["Al", "2a", 0.5237, 0, 0.093], ["Al", "2a", 0.7183, 0, 0.6567], ["Al", "2a", 0.7457, 0, 0.2491], ["Al", "2a", 0.8717, 0, 0.1269], ["Al", "2a", 0.968, 0, 0.4097], ["Al", "4b", 0.2463, 0.2453, 0.999], ["Al", "4b", 0.2504, 0.2436, 0.499], ["Al", "4b", 0.4972, 0.249, 0.2489], ["Al", "4b", 0.5012, 0.2541, 0.75], ["O", "2a", 0.0404, 0, 0.1913], ["O", "2a", 0.0646, 0, 0.696], ["O", "2a", 0.1922, 0, 0.0539], ["O", "2a", 0.1968, 0, 0.5531], ["O", "2a", 0.2998, 0, 0.9404], ["O", "2a", 0.3126, 0, 0.443], ["O", "2a", 0.4326, 0, 0.797], ["O", "2a", 0.4448, 0, 0.3005], ["O", "2a", 0.56, 0, 0.6913], ["O", "2a", 0.5597, 0, 0.1885], ["O", "2a", 0.6845, 0, 0.557], ["O", "2a", 0.6903, 0, 0.0632], ["O", "2a", 0.805, 0, 0.4417], ["O", "2a", 0.8064, 0, 0.9516], ["O", "2a", 0.9349, 0, 0.3117], ["O", "2a", 0.9539, 0, 0.809], ["O", "4b", 0.0657, 0.2606, 0.4418], ["O", "4b", 0.0776, 0.2301, 0.9368], ["O", "4b", 0.1737, 0.2706, 0.3005], ["O", "4b", 0.1779, 0.222, 0.8082], ["O", "4b", 0.3152, 0.2449, 0.6912], ["O", "4b", 0.3208, 0.2816, 0.1922], ["O", "4b", 0.4244, 0.259, 0.0657], ["O", "4b", 0.4264, 0.23, 0.553]], "relaxed_in": "r²SCAN", "starting_structure": "a calculated one from the Materials Project"}, "values": {"refractive_index_at_long_wavelengths": 1.67, "electronic_permittivity": 2.8, "refractive_index_at_589_nm": 1.68, "birefringence_at_long_wavelengths": 0.001, "birefringence_at_589_nm": 0.001, "abbe_number": 77, "onset_of_direct_absorption_at_1_per_μm_eV": 6.82, "onset_above_band_gap_eV": 0.34, "onset_of_direct_absorption_at_10_per_μm_eV": 7.58, "direct_absorption_at_589_nm_per_μm": 0, "efficiency_of_an_ideal_solar_cell_0.5_μm_thick_by_direct_absorption_percent": 0.0}, "measured": ["Measured on MgAl2O4 (Fd-3m): electronic permittivity 3 (from n squared).", "Measured on MgAl2O4 (Fd-3m): electronic permittivity 3 (square of refractive index).", "Measured on MgAl2O4 (Fd-3m): electronic permittivity 2.96 (square of refractive index).", "Measured on MgAl2O4 (spinel, Fd-3m): refractive index 1.719 (at 589 nm, natural mineral).", "Measured on MgAl2O4 (spinel, Fd-3m): refractive index 1.718 (at 589 nm).", "Measured on MgAl2O4 (spinel, Fd-3m): refractive index 1.72 (visible light)."], "ground_state": {"method": "r²SCAN", "program": "dft", "energy_above_hull_meV_per_atom": 25, "magnetic_order": "none"}, "notes_on_the_results": {"notes": ["Every transition is moved up by 1.01 eV, which makes the least direct gap 6.52 eV, as in HSE06. The band gap in HSE06 is 6.48 eV, and without phonons nothing is absorbed between the two.", "The transition across r²SCAN's least direct gap, at Γ, is weak: its Kane energy 2|p|²/m is 0.80 eV, as a mean over polarisations. That is summed over the 2 transitions within about 0.03 eV of the lowest. The first transition at that point whose mean Kane energy is 1 eV or more lies 0.29 eV higher.", "Direct absorption that is under 1 per μm, but can still matter in a thick piece, begins at the least direct gap of 6.52 eV.", "Some polarisation reaches 1 per μm at 6.77 eV, and at 6.94 eV all of them do, a spread of 0.17 eV. The first polarisation lies perpendicular to the bc plane and the last perpendicular to the ab plane, 80° apart.", "Up to 14 eV, the mean ε₂, smoothed by 0.1 eV, has a peak of 3.1 at 12.1 eV.", "The remaining notes are on the crystal's structure and ground state.", "The crystal lies 25 meV per atom above another structure of this formula, a measured one (COD 9005807) in space group Fd-3m."]}, "run_times": {"this_property": ["HSE06 single point with band energies (56 atoms, 12 k-points, bands at 4 k-points): 77 s on 16 vCPUs (Intel Xeon).", "r²SCAN single point with independent-particle optics (56 atoms, 36 k-points, 18-point k-mesh for the optics, 299 bands, k·p interpolation between the k-points): 3.0 min on 16 vCPUs (Intel Xeon).", "r²SCAN single point with independent-particle optics (56 atoms, 36 k-points, 1 k-point for the optics, 96 empty bands): 63 s on 16 vCPUs (Intel Xeon).", "Together these used 85 vCPU-minutes."]}}